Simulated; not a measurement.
{"guest": "Pd", "face": "Ru(10-10)", "about": "Pd in place of Ru, from the face inwards. That bears on whether it gathers at the face of a growing film of Ru, or is buried in it.", "method": "Plane-wave PAW DFT in VASP 6.6.1, with its usual datasets at 450 eV. rev-vdW-DF2 made the structures, from the proposals of the learned potential PET-MAD. RPBE, BEEF-vdW and r²SCAN+rVV10 are single points on those, with all lengths scaled to each one's own lattice. The face is an ideal one, in a small cell with no other defect, and energies are electronic unless they say otherwise. The slab is Ru60, 10.0 Å thick with its lowest 18 atoms held, in a cell of 0.69 nm² by 23.7 Å. Its k-mesh is 3×3 for structures and 4×4 shifted for energies, which are extrapolated from a Gaussian smearing of 0.2 eV, and have a dipole correction. The slab's runs have no spin, and each state was tested for a magnet from one start in rev-vdW-DF2. Against rev-vdW-DF2's, lengths are +0.9% in RPBE, +0.8% in BEEF-vdW, -0.3% in r²SCAN+rVV10. The guest is counted from solid Pd, and the atom that it replaces from solid Ru.", "search": "One Ru atom was replaced in each of 4 of its planes. At each site, PET-MAD relaxed 32 starts up to 1.5 Å off the site, and DFT the lowest one or two that stayed within 2.4 Å of it and left the other atoms on theirs. Any structure in which whole planes of the film had slid was set aside, even if lower, since these values are for the unfaulted film. The guest may be lower between the atoms, on top of the face, or where a neighbour has filled the site, none of which is sought here, and nor is any barrier.", "known_errors": ["Our check against measurements, mostly quoted ones, had only lone atoms in pure metals, with no halogen and only two on a lattice site. It added the interstitials' zero-point energies. For the deepest H's energy against the enthalpy of solution in the bulk, in 14 cases (H), rev-vdW-DF2 was off by a mean 0.11 eV (24% of their mean size), and by 21% in the changes between them, which met our mark. The first figure is 42% in RPBE, 52% in BEEF-vdW and 23% in r²SCAN+rVV10. For the face's state against the deepest, beside the enthalpy of segregation, in 15 cases (C, S, Si and H), rev-vdW-DF2 was off by a mean 0.29 eV (23% of their mean size), and by 56% in the changes between them, which missed our mark. The first figure is 25% in RPBE, 25% in BEEF-vdW and 30% in r²SCAN+rVV10. Those on a lattice site were off by 0.70 eV (50%) and 0.75 eV (79%), against measurements that we had marked beforehand as weak.", "In random samples, the differences between a case's states and tops moved by a mean 0.01 eV (1% of their mean size) and at most 0.10 eV, in 174 cases, with two more k-points each way in rev-vdW-DF2. Lone atoms' formation energies then moved by a mean 0.01 eV (1% of their mean size) and at most 0.14 eV, in 171 cases. The Bader charges' grid wasn't tested.", "Our DFT code, a second code with its own datasets, differed on the energies between states and tops by a mean 0.02 eV (1% of their mean size) and at most 0.14 eV, in 122 cases, and in r²SCAN+rVV10 by a mean 0.02 eV (1% of their mean size) and at most 0.15 eV, in 122 cases. It didn't repeat the formation energies.", "On lattice sites, a larger slab moved those differences in rev-vdW-DF2 by a mean 0.11 eV (13% of their mean size) and at most 0.53 eV, in 18 cases, and the formation energies by a mean 0.09 eV (5% of their mean size) and at most 0.59 eV, in 20 cases.", "Between the atoms, a larger slab moved those differences in rev-vdW-DF2 by a mean 0.08 eV (4% of their mean size) and at most 0.37 eV, in 9 cases, and the formation energies by a mean 0.05 eV (4% of their mean size) and at most 0.20 eV, in 9 cases.", "With three times the starts, on the same potential, 1 of 119 states and 1 of 15 tops were new or over 0.05 eV lower."], "sites": [{"site_under_the_outermost_atoms_Å": 0.0, "the_guest_lies": "in the site", "formation_energy_eV": {"rev-vdW-DF2": -0.44, "RPBE": -0.41, "BEEF-vdW": -0.39, "r²SCAN+rVV10": -0.41, "range": "0.05 eV, 12% of their mean size", "signs": "agree"}, "energy_over_that_at_4.6_Å_eV": {"rev-vdW-DF2": -0.88, "RPBE": -0.89, "BEEF-vdW": -0.92, "r²SCAN+rVV10": -0.9, "range": "0.04 eV, 4% of their mean size", "signs": "agree"}, "in_rev-vdW-DF2": {"move_off_the_site_Å": 0.11, "height_over_the_clean_face's_outermost_atoms_Å": 0.11, "nearest_neighbours_Å": {"Ru": [2.67, 2.67, 2.67, 2.67, 2.73, 2.73, 2.74, 2.74]}, "bader_charge_e": -0.27, "largest_move_of_a_film_atom_Å": 0.03, "it_and_its_neighbours_Å": "Pd 0.00 0.00 0.11; Ru 1.37 2.16 -0.69; Ru -1.37 -2.16 -0.69; Ru 1.37 -2.16 -0.69; Ru -1.37 2.16 -0.69; Ru 1.36 0.00 -2.25; Ru -1.36 0.00 -2.25; Ru 2.73 0.00 -0.01; Ru -2.74 0.00 -0.01"}}, {"site_under_the_outermost_atoms_Å": 0.7, "the_guest_lies": "in the site", "formation_energy_eV": {"rev-vdW-DF2": 0.05, "RPBE": 0.07, "BEEF-vdW": 0.08, "r²SCAN+rVV10": 0.09, "range": "0.04 eV, of values near zero", "signs": "agree"}, "energy_over_that_at_4.6_Å_eV": {"rev-vdW-DF2": -0.4, "RPBE": -0.41, "BEEF-vdW": -0.44, "r²SCAN+rVV10": -0.4, "range": "0.04 eV, 10% of their mean size", "signs": "agree"}, "in_rev-vdW-DF2": {"move_off_the_site_Å": 0.13, "height_over_the_clean_face's_outermost_atoms_Å": -0.56, "nearest_neighbours_Å": {"Ru": [2.66, 2.66, 2.66, 2.66, 2.71, 2.71, 2.73, 2.73, 2.81, 2.81]}, "bader_charge_e": -0.29, "largest_move_of_a_film_atom_Å": 0.07, "it_and_its_neighbours_Å": "Pd 0.00 0.00 -0.56; Ru 1.40 -2.19 0.00; Ru -1.39 -2.19 0.00; Ru -1.39 2.19 0.00; Ru 1.40 2.19 0.00; Ru 0.00 2.14 -2.22; Ru 0.00 -2.14 -2.22; Ru -2.72 0.00 -0.69; Ru 2.72 0.00 -0.69; Ru -1.36 0.00 -3.02; Ru 1.36 0.00 -3.02"}}, {"site_under_the_outermost_atoms_Å": 3.0, "the_guest_lies": "in the site", "formation_energy_eV": {"rev-vdW-DF2": 0.6, "RPBE": 0.63, "BEEF-vdW": 0.67, "r²SCAN+rVV10": 0.66, "range": "0.07 eV, 11% of their mean size", "signs": "agree"}, "energy_over_that_at_4.6_Å_eV": {"rev-vdW-DF2": 0.16, "RPBE": 0.15, "BEEF-vdW": 0.15, "r²SCAN+rVV10": 0.17, "range": "0.02 eV, 13% of their mean size", "signs": "agree"}, "in_rev-vdW-DF2": {"move_off_the_site_Å": 0.01, "height_over_the_clean_face's_outermost_atoms_Å": -3.01, "nearest_neighbours_Å": {"Ru": [2.68, 2.68, 2.68, 2.68, 2.69, 2.69, 2.73, 2.73, 2.73, 2.73, 2.74, 2.74]}, "bader_charge_e": -0.24, "largest_move_of_a_film_atom_Å": 0.03, "it_and_its_neighbours_Å": "Pd 0.00 0.00 -3.01; Ru 1.37 2.17 -2.23; Ru -1.37 -2.17 -2.23; Ru -1.37 2.17 -2.23; Ru 1.37 -2.17 -2.23; Ru 0.00 -2.17 -4.60; Ru 0.00 2.17 -4.60; Ru 1.36 0.00 -5.38; Ru -1.37 0.00 -0.65; Ru 1.37 0.00 -0.65; Ru -1.36 0.00 -5.38; Ru 2.74 0.00 -2.99; Ru -2.74 0.00 -2.99"}}, {"site_under_the_outermost_atoms_Å": 4.6, "the_guest_lies": "in the site", "formation_energy_eV": {"rev-vdW-DF2": 0.44, "RPBE": 0.48, "BEEF-vdW": 0.52, "r²SCAN+rVV10": 0.49, "range": "0.08 eV, 17% of their mean size", "signs": "agree"}, "in_rev-vdW-DF2": {"move_off_the_site_Å": 0.0, "height_over_the_clean_face's_outermost_atoms_Å": -4.59, "nearest_neighbours_Å": {"Ru": [2.67, 2.67, 2.67, 2.67, 2.69, 2.69, 2.74, 2.74, 2.74, 2.74, 2.74, 2.74]}, "bader_charge_e": -0.27, "largest_move_of_a_film_atom_Å": 0.03, "it_and_its_neighbours_Å": "Pd 0.00 0.00 -4.59; Ru 1.36 2.17 -5.36; Ru -1.36 2.17 -5.36; Ru 1.36 -2.17 -5.36; Ru -1.36 -2.17 -5.36; Ru 0.00 2.16 -2.99; Ru 0.00 -2.16 -2.99; Ru 1.36 0.00 -6.97; Ru -1.36 0.00 -6.97; Ru -2.74 0.00 -4.59; Ru 2.74 0.00 -4.59; Ru -1.37 0.00 -2.21; Ru 1.37 0.00 -2.21"}}], "run_times": ["rev-vdW-DF2 single points on a crystal at several volumes in VASP, 2 runs (1 to 2 atoms): 370 to 374 s each on 16 vCPUs (AMD EPYC).", "RPBE single points on a crystal at several volumes in VASP, 2 runs (1 to 2 atoms): 25 to 45 s each on 16 vCPUs (AMD EPYC).", "BEEF-vdW single points on a crystal at several volumes in VASP, 2 runs (1 to 2 atoms): 225 to 384 s each on 16 vCPUs (AMD EPYC, Intel Xeon).", "r²SCAN+rVV10 single points on a crystal at several volumes in VASP, 2 runs (1 to 2 atoms): 84 to 132 s each on 16 vCPUs (AMD EPYC).", "a search with the learned potential PET-MAD, 5 runs (60 atoms): 47 to 94 s each on 16 vCPUs (AMD EPYC).", "rev-vdW-DF2 relaxation of a slab in VASP, with the learned potential PET-MAD choosing the steps, 6 runs (60 atoms): 1,166 to 1,773 s each on 16 vCPUs (AMD EPYC, Intel Xeon).", "rev-vdW-DF2 single point on a slab in VASP, with Bader's charges by critic2, 5 runs (60 atoms): 784 to 1,452 s each on 16 vCPUs (AMD EPYC, Intel Xeon).", "RPBE, BEEF-vdW and r²SCAN+rVV10 single points on a slab in VASP, 5 runs (60 atoms): 2,669 to 4,127 s each on 16 vCPUs (AMD EPYC, Intel Xeon).", "rev-vdW-DF2 test for spin in VASP, 5 runs (60 atoms): 1,733 to 2,808 s each on 16 vCPUs (AMD EPYC, Intel Xeon)."]}